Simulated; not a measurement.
{"formula": "Sr3BiN", "space_group": "Pm-3m", "property": "point defect", "of": {"defect": "Bi vacancy"}, "method": {"name": "HSE06 supercell at one k-point, with the atoms held where r²SCAN+rVV10 left them after a search in PBEsol, and corrected for its size", "program": "VASP 6.6.1, with our DFT code for the band gap and the permittivities, our DFT code for the step to the valence-band top, and pydefect 0.10.1 for the correction", "known_error": "Seven anion vacancies' levels were 0.5 eV from measured ones on average. Any check of this hybrid's levels against measurement, here or in the notes, used r²SCAN's step from the supercell's highest filled level to the valence-band top. None was repeated with the hybrid's own step, which is used here. That step is calculated in our DFT code, and is taken to be the same in VASP."}, "notes": ["Charges from +3 to +1 were calculated, in a supercell of 50 atoms whose images lie 11.6 Å apart. There, at one mean-value k-point, away from Γ, VASP relaxed five defect structures with PBEsol, and then, with r²SCAN+rVV10, the best at each charge that the defect held. A relaxation stops, often at its first step in the second functional, once it is predicted to gain under 4 meV more in the first or 8 meV in the second, and that gain is counted. One that runs out of steps may have up to 50 meV left. The size correction (after Kumagai and Oba) uses a static permittivity of 28.", "A shallow level's depth isn't the hybrid's own, since the model takes its mass and permittivity from the study in r²SCAN.", "The remaining notes are on the crystal's structure and ground state.", "The ground state's two gaps alone don't show whether spin–orbit coupling has inverted the bands.", "Without spin–orbit coupling, the gap in r²SCAN+rVV10 of a compound of Pb, Bi or Po can be far wider than the real one, as it is in PbTe and Bi₂Te₃.", "With spin–orbit coupling a gap in r²SCAN+rVV10 is usually too narrow, unless the bands are inverted, so it needn't be nearer the real one than the gap without."], "caution": "Some of these results are doubtful; see the notes after them.", "values": {"host_band_gap_eV": 0.92, "stable_charges": [2, 1, 0], "further_charges_may_be_stable": true, "transition_levels": [{"charges": "+2/+1", "above_valence_band_eV": 0.14, "below_conduction_band_eV": 0.78}, {"charges": "+1/0", "above_valence_band_eV": 0.92, "below_conduction_band_eV": 0.0, "kind": "shallow donor"}]}, "structure": {"cell": {"a": 5.199}, "sites": [["Sr", "3c", 0, 0.5, 0.5], ["Bi", "1a", 0, 0, 0], ["N", "1b", 0.5, 0.5, 0.5]], "relaxed_in": "r²SCAN+rVV10", "starting_structure": "a calculated one from the Materials Project"}, "ground_state": {"method": "r²SCAN+rVV10", "program": "our DFT code", "energy_above_hull_meV_per_atom": 0, "magnetic_order": "none"}, "notes_on_the_results": {"notes": ["VASP then ran HSE06 on three of the defect's structures and on the perfect cell, with the atoms held. Those are the states that were stable in r²SCAN or might become so, and the hybrid hasn't tested any other charge. The valence-band top is the perfect cell's highest level, moved by HSE06's own step from its k-point to the true top, and the gap of 0.9 eV is HSE06's by our DFT code. These values leave out spin–orbit coupling, which narrows the ground state's gap by 0.21 eV. The step from the perfect cell's highest filled level to the valence-band top is 0.41 eV, by two HSE06 runs in our DFT code on r²SCAN+rVV10's structures: the perfect supercell at its one k-point, and the crystal's own cell on a k-mesh. Having only one k-point shifts that level, usually downwards through the exact exchange, and counting the step from it cancels that error.", "As the Fermi level rises through the gap, the defect's charge goes from +2 to +1, then 0. (+2/+1) lies 0.14 eV above the valence-band top and 0.78 eV below the conduction-band bottom. (+1/0) is shallow: no supercell had that charge, and a hydrogen-like model with a calculated band mass of 0.32 free-electron masses binds it by under 0.01 eV. No negative state was found to be stable in the gap.", "Counting from the valence-band top, the study from r²SCAN+rVV10's energies, in the same gap, has (+2/+1) at 0.18 eV; (+1/0) shallow, under 0.01 eV from the conduction-band bottom by a hydrogen-like model.", "At a charge of +2, with one unpaired electron, its 12 nearest Sr (at first 3.68 Å away) move about 0.1 Å outwards. At a charge of +1, its 12 nearest Sr (at first 3.68 Å away) move about 0.05 Å outwards.", "No run was made at a charge of 0, so a deeper state there isn't ruled out. No run was made at a negative charge, since the search stops where PBEsol shows no level of the defect's own for more electrons, so such a state isn't ruled out. That near the valence-band top, and at so high a charge, (+2/+1) may not lie in the gap at all, given the error of the correction for the cell's size.", "The remaining notes are on the crystal's structure and ground state.", "Learned potentials relaxed some other structures of this formula and put them higher, and DFT didn't calculate them, so one may still be lower."]}, "run_times": {"this_property": ["Our DFT code, r²SCAN single point, 2 runs (5 atoms): 5 s (54 k-points) and 6 s (256 k-points) on 4 vCPUs (AMD EPYC).", "Our DFT code, r²SCAN single point with band energies, 3 runs (5 atoms): from 5 s (256 k-points, bands at 2 k-points) to 10 s (256 k-points, bands at 44 k-points) on 4 vCPUs (AMD EPYC), summing to 21 s.", "Our DFT code, HSE06 single point (5 atoms, 108 k-points): 14 s on 16 vCPUs (AMD EPYC).", "Our DFT code, r²SCAN DFPT Γ-point phonons, permittivity and Born charges with their ground state (5 atoms, 256 k-points, 2,048-point k-mesh for the density and further k-points of its own for the field's response): 26 s on 16 vCPUs (AMD EPYC).", "pydefect, finite-size charge corrections, 11 runs: 2 s each on 4 vCPUs, summing to 22 s.", "Our DFT code, HSE06 single point of the perfect supercell for the step to the valence-band top (50 atoms, 1 k-point): 59 s on 16 vCPUs (Intel Xeon).", "Our DFT code, HSE06 single point with band edges for the step to the valence-band top (5 atoms, 125 k-points): 19 s on 16 vCPUs (Intel Xeon).", "Its runs, timed or not, include those on the perfect crystal, and the semilocal search for the defect's structures."]}}